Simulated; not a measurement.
{"formula": "(H3O)4(SO4)2·9H2O", "space_group": "Cm", "property": "Bader charges", "method": {"name": "r²SCAN+rVV10, with Bader's analysis of the density", "program": "our DFT code", "known_error": "In our tests on over 100 crystals, our DFT code's and VASP's mean charges of an element differed by 0.01 e in the median, and by about 0.3 e at most, in perchlorates, where our DFT code's match a calculation with all the electrons."}, "notes": ["Sites are numbered by element in the order of the structure's list, and are given only where an element's atoms differ by 0.05 e or more.", "A Bader charge is not an oxidation state: in a salt it's usually smaller, and in an alloy it also counts how the atoms share the space.", "Our own script averages the atoms' charges, and gives any maximum of the density on a bond between two like atoms of a non-metal or metalloid to those atoms.", "The remaining notes are on the crystal's structure and ground state.", "In a crystal of molecules, the gap in r²SCAN+rVV10 was typically 35 to 45% narrower than by G₀W₀ in our tests."], "caution": "The crystal's structure or ground state is in some doubt; see the notes after the results.", "values": {"mean_charges_e": {"H": 0.66, "S": 4.06, "O": -1.32}, "charges_of_unlike_sites_e": {"O1": -1.28, "O2": -1.27, "O3": -1.29, "O4": -1.42, "O5": -1.27, "O6": -1.28, "O7": -1.42, "O8": -1.25, "O9": -1.26, "O10": -1.42, "O11": -1.41, "O12": -1.25}, "mean_basin_volumes_Å3": {"H": 1.5, "S": 3.5, "O": 17.9}}, "structure": {"cell": {"a": 6.131, "b": 26.41, "c": 5.792, "beta": 111.07}, "sites": [["H", "2a", 0, 0, 0], ["H", "2a", 0.2346, 0, 0.7308], ["H", "4b", 0.0007, 0.2319, 0.2447], ["H", "4b", 0.0321, 0.0963, 0.2642], ["H", "4b", 0.0257, 0.2029, 0.526], ["H", "4b", 0.0733, 0.3951, 0.828], ["H", "4b", 0.0732, 0.4226, 0.5826], ["H", "4b", 0.0986, 0.0335, 0.475], ["H", "4b", 0.2273, 0.3277, 0.5771], ["H", "4b", 0.2473, 0.4672, 0.8917], ["H", "4b", 0.2372, 0.1955, 0.4132], ["H", "4b", 0.3202, 0.4194, 0.3417], ["H", "4b", 0.3557, 0.0299, 0.104], ["H", "4b", 0.3677, 0.2745, 0.8912], ["H", "4b", 0.4209, 0.2186, -0.0081], ["H", "4b", 0.4623, 0.347, 0.7852], ["S", "4b", 0.393, 0.1287, 0.1652], ["O", "2a", 0.1924, 0, 0.546], ["O", "2a", 0.2664, 0, 0.0164], ["O", "2a", 0.8309, 0, 0.9845], ["O", "4b", 0.0148, 0.4207, 0.2551], ["O", "4b", 0.1411, 0.4228, 0.7628], ["O", "4b", 0.116, 0.2194, 0.429], ["O", "4b", 0.1398, 0.1191, 0.051], ["O", "4b", 0.3599, 0.2512, 0.0219], ["O", "4b", 0.3869, 0.3178, 0.6826], ["O", "4b", 0.4416, 0.1623, 0.3841], ["O", "4b", 0.4846, 0.1517, -0.0135], ["O", "4b", 0.4913, 0.4182, 0.4]], "relaxed_in": "r²SCAN+rVV10", "starting_structure": "a calculated one from the Materials Project"}, "ground_state": {"method": "r²SCAN+rVV10", "program": "our DFT code", "energy_above_hull_meV_per_atom": 0, "magnetic_order": "none"}, "notes_on_the_results": {"notes": ["The basins leave out 2% of the cell, where the density is under 0.001 electrons per bohr³.", "The remaining notes are on the crystal's structure and ground state.", "Learned potentials relaxed some other structures of this formula and put them higher, and DFT didn't calculate them, so one may still be lower."]}, "run_times": {"this_property": ["Our DFT code, r²SCAN+rVV10 single point with Bader charges (53 atoms, 96 k-points): 60 s on 16 vCPUs (Intel Xeon)."]}}